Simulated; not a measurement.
{"formula": "Ti3O3N2", "space_group": "Cmcm", "property": "point defect", "of": {"defect": "O on N's site"}, "method": {"name": "DD-RSH-CAM supercell at one k-point, with the atoms held where r²SCAN left them after a search in PBEsol, and corrected for its size", "program": "VASP 6.6.1, with our DFT code for the band gap and the permittivities, and pydefect 0.10.1 for the correction", "known_error": "This sort of defect wasn't checked systematically, but donors' levels deeper than 0.1 eV were 0.4 eV from measured ones on average, and anion vacancies' 0.2 eV."}, "notes": ["Charges from +1 to −1 were calculated, in a supercell of 80 atoms whose images lie 9.7 Å apart. There, at one mean-value k-point, away from Γ, VASP relaxed eight defect structures with PBEsol, and then, with r²SCAN, the best at each charge that the defect held. A relaxation stops, often at its first step in the second functional, once it is predicted to gain under 4 meV more in the first or 8 meV in the second, and that gain is counted. One that runs out of steps may have up to 50 meV left. The size correction (after Kumagai and Oba) uses a static permittivity of 22 to 58 by axis.", "Only the nearest neighbours are listed, so longer bonds may be left out.", "A shallow level's depth isn't the hybrid's own, since the model takes its mass and permittivity from the study in r²SCAN.", "The remaining notes are on the crystal's structure and ground state.", "The gap in r²SCAN is typically 20 to 30% too narrow, by our tests."], "caution": "Some of these results are doubtful; see the notes after them.", "values": {"host_band_gap_eV": 3.24, "stable_charges": [1, 0], "further_charges_may_be_stable": true, "transition_levels": [{"charges": "+1/0", "above_valence_band_eV": 3.23, "below_conduction_band_eV": 0.01, "kind": "shallow donor"}]}, "structure": {"cell": {"a": 3.814, "b": 9.749, "c": 9.833}, "sites": [["Ti", "4c", 0, 0.1992, 0.25], ["Ti", "8f", 0, 0.1433, 0.5528], ["O", "4c", 0, 0.7511, 0.25], ["O", "8f", 0, 0.0449, 0.118], ["N", "8f", 0, 0.3071, 0.0772]], "relaxed_in": "r²SCAN", "starting_structure": "a calculated one from the Materials Project"}, "ground_state": {"method": "r²SCAN", "program": "our DFT code", "energy_above_hull_meV_per_atom": 14, "magnetic_order": "none"}, "notes_on_the_results": {"notes": ["VASP then ran DD-RSH-CAM on two of the defect's structures and on the perfect cell, with the atoms held. Those are the states that were stable in r²SCAN or might become so, and the hybrid hasn't tested any other charge. The valence-band top is the perfect cell's highest level, moved by r²SCAN's step from its k-point to the true top, and the gap of 3.2 eV is DD-RSH-CAM's by our DFT code. DD-RSH-CAM's share of exact exchange falls from 100% at short range to 13% at long range, which is the inverse of the crystal's electronic permittivity, and is half way between at 0.3 Å. Where a band edge is made of d levels whose shell isn't full, DD-RSH-CAM's gap can be far too wide: by 1 to 3 eV in the monoxides from MnO to NiO (Liu et al., 2020, J. Phys.: Condens. Matter 32, 015502). In our tests it is 0.7 eV too wide in TiO₂, whose shell is empty, and in LiCoO₂, whose cobalt has no moment, it is 6.5 eV where HSE06 gives 4.2.", "As the Fermi level rises through the gap, the defect's charge goes from +1 to 0. (+1/0) is shallow: no deeper state of its electron was found, and a hydrogen-like model with a calculated band mass of 1 free-electron masses binds it by roughly 0.011 eV. No negative state was found to be stable in the gap.", "Counting from the valence-band top, the study from r²SCAN's energies, in HSE06's gap of 2.7 eV, has (+1/0) shallow, about 0.011 eV from the conduction-band bottom by a hydrogen-like model.", "At a charge of +1, it has 4 Ti at 2.02 to 2.14 Å, where N had 4 Ti at 1.98 to 2.05 Å.", "In DD-RSH-CAM some of the charge is in a band at a charge of 0, so that state is left out.", "At a charge of −1 the extra electrons spread widely from each of the search's usual starting structures that settled in PBEsol, whose conduction band lies too low. So four distorted starting structures were relaxed again at a k-point where that band lies 0.14 eV higher. None gave a settled structure with those electrons localised in the gap. A DX centre isn't ruled out.", "These further numbers aren't settled. A state at a charge of 0 isn't counted, since some of the charge is in a band. If it is counted, then by DD-RSH-CAM's own states, at +1 and 0, (+1/0) lies 0.16 eV below the conduction-band bottom. The energy of so spread an electron depends on the cell. At its one k-point, the perfect crystal's lowest empty level lies 0.23 eV above the conduction-band bottom, and the electron gains up to 0.24 eV by exchange with itself.", "Another form of this crystal is 4 meV per atom lower, so this one may be unstable to a distortion that this supercell can't hold."]}, "run_times": {"this_property": ["Our DFT code, r²SCAN DFPT permittivity and Born charges with their ground state (16 atoms, 80 k-points, further k-points of its own for the field's response): 17 s on 16 vCPUs (AMD EPYC).", "Our DFT code, RPA@r²SCAN dielectric matrix at one q-point with its ground state (16 atoms, 3 k-points, 762 empty bands, 150 eV screening cutoff): 11 s on 16 vCPUs (AMD EPYC).", "Our DFT code, DD-RSH-CAM single point (16 atoms, 81 k-points): 69 s on 16 vCPUs (AMD EPYC).", "Our DFT code, DD-RSH-CAM's screened stand-in single point with band energies (16 atoms, 81 k-points, bands at 3 k-points): 94 s on 16 vCPUs (AMD EPYC).", "Our DFT code, r²SCAN single point (16 atoms, 48 k-points): 15 s on 4 vCPUs (Intel Xeon).", "Our DFT code, HSE06 single point with band energies (16 atoms, 81 k-points, bands at 3 k-points): 98 s on 16 vCPUs (AMD EPYC).", "Our DFT code, r²SCAN single point with band energies (16 atoms, 108 k-points, bands at 4 k-points): 11 s on 4 vCPUs (AMD EPYC).", "Our DFT code, r²SCAN DFPT Γ-point phonons, permittivity and Born charges with their ground state (16 atoms, 80 k-points, further k-points of its own for the field's response): 36 s on 16 vCPUs (AMD EPYC).", "pydefect, finite-size charge corrections, 11 runs: 2 to 3 s each on 4 vCPUs, summing to 25 s.", "Its runs, timed or not, include those on the perfect crystal, and the semilocal search for the defect's structures."]}}